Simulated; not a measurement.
{"formula": "Cs3(B12H12)I", "space_group": "R-3m", "property": "band gap", "method": {"name": "HSE06, without phonons or spin–orbit coupling, but for the values that name the coupling", "program": "dft", "known_error": "In our tests on ten ionic halides to which it gave 4 to 6 eV, HSE06 was 1.1 to 2.6 eV narrower than the measured band gap."}, "notes": ["The change that spin–orbit coupling makes to the gap is from HSE06 made self-consistent with it."], "values": {"band_gap_eV": 5.69, "gap_type": "direct", "valence_top_at": "Γ", "conduction_bottom_at": "Γ", "least_direct_gap_eV": 5.69, "band_gap_with_spin_orbit_eV": 5.41, "least_direct_gap_with_spin_orbit_eV": 5.41}, "structure": {"cell": {"a": 10.75, "c": 11.952}, "sites": [["Cs", "9d", 0.5, 0, 0.5], ["B", "18h", 0.0551, 0.9449, 0.3875], ["B", "18h", 0.0892, 0.9108, 0.5266], ["H", "18h", 0.0944, 0.9056, 0.3082], ["H", "18h", 0.1525, 0.8475, 0.5461], ["I", "3a", 0, 0, 0]], "relaxed_in": "r²SCAN", "starting_structure": "a calculated one from the Materials Project"}, "ground_state": {"method": "r²SCAN", "program": "dft", "energy_above_hull_meV_per_atom": 0, "band_gap_eV": 5.12, "band_gap_with_spin_orbit_eV": 4.86, "magnetic_order": "none"}, "run_times": {"this_property": ["HSE06 single point with band energies (28 atoms, 3×3×3 k-mesh, bands at 4 k-points): 22 s on 16 vCPUs (AMD EPYC).", "HSE06 single point (28 atoms, 3×3×3 k-mesh): 14 s on 16 vCPUs (AMD EPYC).", "HSE06+SOC single point (28 atoms, 3×3×3 k-mesh): 73 s on 16 vCPUs (AMD EPYC).", "Together these used 29 vCPU-minutes."]}}